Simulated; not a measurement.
{"formula": "Ru2I3Cl3", "space_group": "Pm", "property": "band gap", "method": {"name": "HSE06, without phonons or spin–orbit coupling, but for the values that name the coupling", "program": "dft", "known_error": "In our tests on 13 compounds of Ru, Rh or Os without moments, to which it gave under 2.3 eV, HSE06's gap was always wider than the measured one, by 0.35 eV on average."}, "notes": ["The change that spin–orbit coupling makes to the gap is from HSE06 made self-consistent with it.", "Coordinates of k are in the reciprocal axes of the conventional cell."], "caution": "The crystal's structure or ground state is in some doubt; see the notes after the results.", "values": {"band_gap_eV": 0.8, "gap_type": "indirect", "valence_top_at": "zone-boundary point k = (0, 0, 0.5)", "conduction_bottom_at": "zone-boundary point k = (0, 0.5, 0)", "least_direct_gap_eV": 0.89, "least_direct_gap_at": "zone-boundary point k = (0, 0.5, 0)", "band_gap_with_spin_orbit_eV": 0.79, "least_direct_gap_with_spin_orbit_eV": 0.87}, "structure": {"cell": {"a": 6.402, "b": 5.874, "c": 6.756, "beta": 117.58}, "sites": [["Ru", "2c", 0, 0.2737, 0], ["I", "1a", 0.0257, 0, 0.6947], ["I", "1a", 0.3291, 0, 0.3091], ["I", "1b", 0.6481, 0.5, 0.6778], ["Cl", "1a", 0.7261, 0, 0.0093], ["Cl", "1b", 0.2996, 0.5, 1.0012], ["Cl", "1b", 0.9716, 0.5, 0.279]], "relaxed_in": "r²SCAN+rVV10", "starting_structure": "a calculated one from the Open Quantum Materials Database"}, "ground_state": {"method": "r²SCAN+rVV10", "program": "dft", "energy_above_hull_meV_per_atom": 17, "band_gap_eV": 0.0, "band_gap_with_spin_orbit_eV": 0.0, "magnetic_order": "none"}, "notes_on_the_results": {"notes": ["The structure was relaxed as a metal's, since r²SCAN+rVV10 leaves it no gap.", "The remaining notes are on the crystal's structure and ground state.", "The ground state's bands, in r²SCAN+rVV10, touch or overlap only slightly, and that functional can close a real gap."]}, "run_times": {"this_property": ["HSE06 single point with band energies, 6 runs (8 atoms, bands at 5 k-points): from 12 s (24 k-points) to 39 s (72 k-points) on 16 vCPUs, summing to 2.6 min.", "HSE06 single point, 3 runs (8 atoms): from 17 s (24 k-points) to 22 s (72 k-points) on 16 vCPUs (Intel Xeon), summing to 60 s.", "HSE06+SOC single point with band energies, 2 runs (8 atoms, 48 k-points): 2.1 min (bands at 2 k-points) and 2.3 min (bands at 5 k-points) on 16 vCPUs (AMD EPYC).", "Together these used 2.1 vCPU-hours."]}}